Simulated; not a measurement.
{"formula": "C12H22Cl2CoN2O12", "space_group": "P-1", "property": "orbital make-up of the electronic states", "method": {"name": "r²SCAN+U+rVV10 (U = 2.3 eV on Co), with Löwdin's projections of the states", "program": "our DFT code", "known_error": "In our tests on eleven compounds of Cr to Ni, VASP's U, which acts on other orbitals than our DFT code's, gave the d states 1 to 9 points more of the valence edge, in one made the lowest empty state another band's, and moved the d states' centre up by up to 0.4 eV and the anion's p down by up to 0.6 in the five where those were compared, while another choice of orbitals often changes a share by 10 to 60% of itself."}, "notes": ["Our DFT code projects the states on free atoms' orbitals, made orthogonal by Löwdin's method, and our own script averages over energy, so counts and shares are approximate.", "A shell's centre is the mean energy of the middle 80% of its filled states, over all its element's atoms, and its marks are the means around their 10% and 90% points. Its count includes its share of the bonds, so a formally empty shell has one too.", "Energies are from the valence-band top, and states are counted down to −12 eV. A shell may have gaps between its marks, so its centre is a mean and needn't be a level. Weight in a distant band can pull a mark far out, and the centre too.", "The U lowers the filled states of the shell that it acts on and raises the empty ones, so these figures depend on its size.", "The shares of the highest filled and the lowest empty state are means over any states that are degenerate with them. Those within 0.3 eV can differ, since a flatter band nearby can outweigh that state.", "The rest of the states lies in shells that aren't named, such as most elements' outer s, or in no orbital, as between the atoms. Most metals' empty p shells aren't projected on, so their neighbours' counts and shares take in part of that weight.", "The remaining notes are on the crystal's structure and ground state.", "In our tests on oxides, the gap in r²SCAN with a U missed measured ones by 0.5 eV on average, and was about as often too wide as too narrow.", "r²SCAN+U+rVV10 can choose the wrong magnetic order, or give one to a crystal that really has none."], "caution": "Some of these results are doubtful; see the notes after them.", "structure": {"cell": {"a": 6.918, "b": 7.158, "c": 11.362, "alpha": 87.33, "beta": 77.13, "gamma": 64.48}, "sites": [["N", "2i", 0.1913, 0.7183, 0.5513], ["H", "2i", 0.0527, 0.2764, 0.5266], ["H", "2i", 0.0661, 0.4376, 0.7463], ["H", "2i", 0.0796, 0.6385, 0.6901], ["H", "2i", 0.1339, 0.6388, 0.877], ["H", "2i", 0.2458, 0.5657, 0.9881], ["H", "2i", 0.2239, 0.3285, 0.13], ["H", "2i", 0.2419, 0.0988, 0.8452], ["H", "2i", 0.2989, 0.1473, 0.967], ["H", "2i", 0.414, 0.9109, 0.2521], ["H", "2i", 0.3915, 0.162, 0.5784], ["H", "2i", 0.4776, 0.2175, 0.0709], ["Co", "1a", 0, 0, 0], ["C", "2i", 0.0445, 0.866, 0.2507], ["C", "2i", 0.0924, 0.7523, 0.4588], ["C", "2i", 0.1656, 0.8232, 0.3498], ["C", "2i", 0.3537, 0.8556, 0.3363], ["C", "2i", 0.3696, 0.7507, 0.5361], ["C", "2i", 0.4603, 0.8173, 0.4305], ["O", "2i", 0.0261, 0.5836, 0.7656], ["O", "2i", 0.1081, 0.9489, 0.16], ["O", "2i", 0.1151, 0.1825, 0.7341], ["O", "2i", 0.1774, 0.6863, 0.9423], ["O", "2i", 0.2859, 0.0401, 0.9215], ["O", "2i", 0.3352, 0.3132, 0.0554], ["Cl", "2i", 0.4931, 0.7054, 0.658]], "relaxed_in": "r²SCAN+U+rVV10 (U = 2.3 eV on Co)", "starting_structure": "a measured one from the Crystallography Open Database"}, "values": {"filled_shells": {"N 2p": {"electrons_per_atom": 3.6, "centre_eV": -4.64, "lower_mark_eV": -10.7, "upper_mark_eV": -1.6}, "H 1s": {"electrons_per_atom": 0.5, "centre_eV": -6.97, "lower_mark_eV": -9.2, "upper_mark_eV": -4.0}, "Co 3d": {"electrons_per_atom": 7.2, "centre_eV": -1.98, "lower_mark_eV": -5.1, "upper_mark_eV": -0.1}, "C 2p": {"electrons_per_atom": 2.6, "centre_eV": -5.62, "lower_mark_eV": -10.3, "upper_mark_eV": -1.7}, "O 2p": {"electrons_per_atom": 4.9, "centre_eV": -4.09, "lower_mark_eV": -8.0, "upper_mark_eV": -1.4}, "Cl 3p": {"electrons_per_atom": 5.0, "centre_eV": -3.45, "lower_mark_eV": -7.0, "upper_mark_eV": -1.6}}, "shares_within_0.3_eV_of_the_valence_band_top_percent": {"Co 3d": 65, "O 2p": 29, "C 2p": 3, "N 2p": 1, "the rest": 2}, "shares_within_0.3_eV_of_the_conduction_band_bottom_percent": {"C 2p": 72, "N 2p": 10, "O 2p": 9, "Cl 3p": 3, "H 1s": 1, "the rest": 5}, "shares_of_the_highest_filled_state_percent": {"Co 3d": 80, "O 2p": 15, "C 2p": 3, "Cl 3p": 1, "the rest": 1}, "shares_of_the_lowest_empty_state_percent": {"C 2p": 69, "N 2p": 17, "O 2p": 6, "Cl 3p": 2, "H 1s": 1, "the rest": 6}, "other_spins_edge_below_the_valence_band_top_eV": 0.15, "other_spins_edge_above_the_conduction_band_bottom_eV": 0.0, "top_and_bottom_have_opposite_spins": false}, "ground_state": {"method": "r²SCAN+U+rVV10", "program": "our DFT code", "energy_above_hull_meV_per_atom": 154, "magnetic_order": "ferromagnetic", "kind_of_order_is_decided_in_this_method": false}, "notes_on_the_results": {"notes": ["What a shell has below the lowest energy that is counted, as in the 2s bands of N, O and F, is left out, so its count can be short. That limit may run through a band here, so the marks and centres of N 2p and C 2p may depend on it.", "The remaining notes are on the crystal's structure and ground state.", "Its volume ends 7% smaller than in the measured structure from which it began. The calculation leaves out thermal and zero-point expansion.", "The magnetic order is undecided, since the lowest states are too close to rank with confidence.", "The electrons with a U may settle in several states, and this is the lowest that a search found in this cell."]}, "run_times": {"this_property": ["Our DFT code, r²SCAN+U+rVV10 single point with density of states (51 atoms, 48 k-points, 405-point k-mesh for the density of states, spin-polarised): 4.4 min on 16 vCPUs (AMD EPYC)."]}}